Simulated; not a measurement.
{"formula": "Mg2Ge2As3P", "space_group": "C2", "property": "refractive index and optical absorption", "method": {"name": "r²SCAN by independent particles, moved to HSE06's gap, without excitons, local fields, phonons or spin–orbit coupling", "program": "dft", "known_error": "In our tests on 54 crystals with direct gaps over 1.2 eV, it missed the refractive index measured below the gap by 3% on average, while Abbe numbers were about a quarter too high, and absorption near the edge was often only half the measured."}, "notes": ["The onsets share the error of HSE06's gap. In our tests on 150 semiconductors to which it gave 1 to 4 eV, HSE06 missed the measured gap by 0.3 eV on average, and was up to about 1 eV too narrow in ionic ones.", "The remaining notes are on the crystal's structure and ground state.", "The gap in r²SCAN is typically 20 to 30% too narrow, by our tests."], "caution": "Some of these results are doubtful; see the notes after them.", "structure": {"cell": {"a": 12.412, "b": 5.932, "c": 5.891, "beta": 117.86}, "sites": [["Mg", "4c", 0.1209, 0, 0.8637], ["Ge", "4c", 0.1235, 0.488, 0.3786], ["As", "2a", 0, 0.7149, 0], ["As", "4c", 0.2501, 0.7412, 0.727], ["P", "2b", 0, 0.2742, 0.5]], "relaxed_in": "r²SCAN", "starting_structure": "a calculated one from the Open Quantum Materials Database"}, "values": {"refractive_index_at_long_wavelengths": 3.06, "electronic_permittivity": 9.37, "refractive_index_at_589_nm": 3.73, "refractive_index_at_589_nm_by_polarisation": {"along b": 3.68, "at 10° from c": 3.7, "at 18° from a": 3.83}, "birefringence_at_long_wavelengths": 0.07, "birefringence_at_589_nm": 0.15, "abbe_number": null, "onset_of_direct_absorption_at_1_per_μm_eV": 1.97, "onset_above_band_gap_eV": 0.2, "onset_of_direct_absorption_at_10_per_μm_eV": 2.44, "direct_absorption_at_589_nm_per_μm": 2.4, "efficiency_of_an_ideal_solar_cell_0.5_μm_thick_by_direct_absorption_percent": 22.5}, "ground_state": {"method": "r²SCAN", "program": "dft", "energy_above_hull_meV_per_atom": 12, "magnetic_order": "none"}, "notes_on_the_results": {"notes": ["Every transition is moved up by 0.31 eV, which makes the least direct gap 1.78 eV, as in HSE06. That is also its band gap.", "The transition across r²SCAN's least direct gap, at Γ, is allowed: its Kane energy 2|p|²/m is 4.2 eV, as a mean over polarisations.", "Some polarisation reaches 1 per μm at 1.81 eV, and at 2.04 eV all of them do, a spread of 0.23 eV.", "Up to 9 eV, the mean ε₂, smoothed, has peaks of 11 at 2.8 eV and 15 at 4.7 eV.", "Light of 589 nm lies above the direct gap, so the index there is the real part of a complex one, which we haven't tested and which can change fast with the wavelength. The mean index rises by 0.8506 from 656 to 486 nm, for an Abbe number of 3.2, which doesn't count, since the crystal absorbs at or near those wavelengths.", "Sunlight (AM1.5G) offers 20.3 mA/cm² above the band gap of 1.78 eV, of which a film 500 nm thick on a mirror, with no reflection at its front, absorbs 16.6. With only the radiative loss of a perfect absorber with that gap, a film's efficiency would be 22.5%."]}, "run_times": {"this_property": ["HSE06 single point with band energies (8 atoms, 75 k-points, bands at 3 k-points): 1.8 min on 16 vCPUs (AMD EPYC).", "r²SCAN single point with independent-particle optics, 2 runs (8 atoms, 96 k-points): 21 s (1 k-point for the optics, 13 empty bands) and 3.8 min (36 empty bands) on 4 vCPUs.", "Together these used 45 vCPU-minutes."]}}